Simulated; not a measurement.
{"formula": "Nb2FePtSn2", "space_group": "I-42d", "property": "lattice thermal conductivity", "of": {"temperature_K": 600}, "method": {"name": "the phonons' Boltzmann equation with three-phonon, four-phonon and isotope scattering, and wave-like tunnelling between branches, on forces from r²SCAN", "program": "The DFT code, phono3py 4.13 and FourPhonon 1.3, with our own scripts for the force constants", "known_error": "In our test of r²SCAN near 300 K on 44 crystals that are bonded in three dimensions, it lay typically 13% above single crystals' measured values and 50% above polycrystals', and one in ten was off by a factor of 2."}, "notes": ["The crystal is taken as perfectly ordered, and any mixing of its elements on one kind of site, as in a solid solution, would usually lower the conductivity, and greatly if their masses differ widely.", "The conductivity is a mean over directions, for the perfect lattice as it is at 0 K, whether or not that survives to this temperature.", "The force constants were fitted to the forces in 118 randomly displaced supercells, with Born charges found by perturbation theory with r²SCAN.", "The strongest bonds set the cubic forces' share, which says little of a loosely held atom.", "The carriers' medians are weighted by the heat that each mode carries, and that of the free path needn't be the product of the other two. These medians follow whichever modes still carry the heat, so more scattering can raise them.", "Branches are counted from the lowest at each wavevector.", "The phonons' mesh has 810 wavevectors, and a listed mode's share of the heat is that of all its equivalent wavevectors together. The modes nearest Γ also stand for the longer waves that the mesh misses, so their shares, and those of the lowest frequencies, depend on the mesh.", "Tunnelling between branches is in the conductivity, and is left out of the shares of the heat and of the medians.", "Wavevectors q are in the reciprocal axes of the conventional cell.", "The values leave out spin–orbit coupling.", "The remaining notes are on the crystal's structure and ground state.", "In an intermetallic compound, boride, carbide or silicide of a transition metal, the gap in r²SCAN can be too wide as well as too narrow."], "structure": {"cell": {"a": 6.118, "c": 12.12}, "sites": [["Nb", "8d", 0.2327, 0.25, 0.125], ["Fe", "4a", 0, 0, 0], ["Pt", "4b", 0, 0, 0.5], ["Sn", "8d", 0.7611, 0.25, 0.125]], "relaxed_in": "r²SCAN", "starting_structure": "a calculated one from the Open Quantum Materials Database"}, "values": {"conductivity_W_per_m_K": 4.8, "conductivity_by_axis_W_per_m_K": {"a": 4.8, "b": 4.8, "c": 4.6}, "isotopically_pure_conductivity_W_per_m_K": 4.8, "conductivity_in_100_nm_grains_W_per_m_K": 3.3, "conductivity_by_axis_within_one_100_nm_grain_W_per_m_K": {"a": 3.3, "b": 3.3, "c": 3.1}, "frequency_below_which_heat_is_carried_in_100_nm_grains_cm-1": {"50%": 68, "90%": 189}, "percent_of_heat_by_the_lowest_three_branches_in_100_nm_grains": 68, "lattice_thermal_diffusivity_mm2_per_s": 2.2, "isochoric_heat_capacity_MJ_per_m3_K": 2.15, "heat_carriers": {"median_free_path_nm": 37, "median_speed_km_per_s": 2.5, "median_lifetime_ps": 11, "percent_of_heat_capacity_that_carries_half_the_heat": 0.95}, "frequency_below_which_heat_is_carried_cm-1": {"50%": 56, "90%": 163}, "percent_of_heat_by_frequency_cm-1": {"0 to 25": 12, "25 to 50": 32, "50 to 75": 26, "75 to 100": 10, "100 to 125": 3, "125 to 150": 4, "150 to 175": 3, "175 to 200": 3, "200 to 225": 2, "over 225": 3}, "percent_of_heat_by_branch": {"1": 23, "2": 27, "3": 28, "4": 2, "5": 1, "6": 1, "7 to 36": 19}, "modes_that_carry_the_most_heat": [{"branch": 3, "at": "q = (1/9, 0, 0)", "equivalent_wavevectors": 4, "frequency_cm-1": 32, "speed_km_per_s": 5.2, "lifetime_ps": 50, "percent_of_heat": 5.2}, {"branch": 3, "at": "q = (1/9, 0, 1/5)", "equivalent_wavevectors": 8, "frequency_cm-1": 42, "speed_km_per_s": 5.0, "lifetime_ps": 28, "percent_of_heat": 4.5}, {"branch": 3, "at": "q = (1/9, 1/9, 1/5)", "equivalent_wavevectors": 8, "frequency_cm-1": 52, "speed_km_per_s": 4.8, "lifetime_ps": 18, "percent_of_heat": 2.4}, {"branch": 3, "at": "q = (0, 0, 1/5)", "equivalent_wavevectors": 2, "frequency_cm-1": 29, "speed_km_per_s": 5.2, "lifetime_ps": 51, "percent_of_heat": 2.4}, {"branch": 2, "at": "q = (1/9, 0, 1/5)", "equivalent_wavevectors": 8, "frequency_cm-1": 24, "speed_km_per_s": 2.8, "lifetime_ps": 44, "percent_of_heat": 2.2}, {"branch": 1, "at": "q = (1/9, 0, 1/5)", "equivalent_wavevectors": 8, "frequency_cm-1": 22, "speed_km_per_s": 2.7, "lifetime_ps": 47, "percent_of_heat": 2.1}, {"branch": 1, "at": "q = (1/9, 0, 0)", "equivalent_wavevectors": 4, "frequency_cm-1": 15, "speed_km_per_s": 2.5, "lifetime_ps": 81, "percent_of_heat": 2.0}, {"branch": 2, "at": "q = (1/9, 0, 0)", "equivalent_wavevectors": 4, "frequency_cm-1": 17, "speed_km_per_s": 2.6, "lifetime_ps": 72, "percent_of_heat": 1.9}], "heat_capacity_weighted_anharmonic_linewidth_percent_of_frequency": 1.3, "cubic_forces_at_classical_thermal_displacements_percent_of_harmonic": 17, "four_phonon_percent_of_heat_carrying_phonons_scattering": 5, "tunnelling_percent_of_conductivity": 6}, "ground_state": {"method": "r²SCAN", "program": "dft", "energy_above_hull_meV_per_atom": 0, "magnetic_order": "none"}, "notes_on_the_results": {"notes": ["The conductivity would be 5% higher without four-phonon scattering, and unchanged in the relaxation-time approximation.", "Our own correction for the longest sound waves, which phono3py's mesh samples poorly, gives 11% of the conductivity.", "The grains' walls are taken to scatter every phonon. The conductivity in grains includes 0.27 W/(m K) of tunnelling, which was calculated again with the walls' scattering added to the modes' widths. The values by axis within one grain include tunnelling.", "Tunnelling isn't calculated again for the mean values without four-phonon scattering and with one isotope of each element, but is held at 0.27 W/(m K).", "By the fitted force constants, the lowest optical mode at Γ is 97 cm⁻¹, moving the atoms mostly perpendicular to c, with 45% of its kinetic energy on Sn, 35% on Pt and 14% on Nb; and the lowest mode of the waves that double the cell, at the zone-boundary point q = (0, 0, 1), is 59 cm⁻¹, moving the atoms mostly perpendicular to c, with 40% of its kinetic energy on Sn, 27% on Nb and 26% on Pt. A mode can be low because its atoms are heavy, so these shares needn't show which atom is held most loosely.", "A separate calculation of its harmonic spectrum, by frozen waves, found no imaginary mode at its own wavevectors."]}, "run_times": {"this_property": ["Drawing of randomly displaced supercells: 2 s on 4 vCPUs (AMD EPYC).", "r²SCAN single point, 112 runs: from 11 s (36 atoms, 12 k-points) to 71 s (60 atoms, 9 k-points) on 16 vCPUs, summing to 41 min.", "r²SCAN single point, 10 runs (36 atoms, 9 k-points): 32 to 62 s each on 4 vCPUs (AMD EPYC), summing to 7.8 min.", "r²SCAN DFPT permittivity and Born charges with their ground state (12 atoms, 5×5×5 k-mesh, 7×7×7 k-mesh for the density and further k-points of its own for the field's response): 69 s on 16 vCPUs (AMD EPYC).", "phono3py and FourPhonon, phonon Boltzmann transport with three-phonon scattering and randomly sampled four-phonon processes, after a fit of force constants to given forces (12 atoms, 810 three-phonon q-points): 4.2 min on 16 vCPUs (AMD EPYC).", "Together these used 13 vCPU-hours."]}}